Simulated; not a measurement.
{"material": "amorphous Si₆₇Al₁₇Sr₁₆ oxide", "family": "silicate glasses and oxynitrides", "design": {"base": "Si", "second": "Al", "second_percent": 17, "third": "Sr", "third_percent": 16, "fourth": null, "fourth_percent": 0, "nitrogen": 0}, "nominal_atomic_percent": {"Al": 6.17, "O": 63.7, "Si": 24.32, "Sr": 5.81}, "method": "One cell of this glass, which learned potentials quenched from the melt and DFT then relaxed. One cell's values scatter about the glass's. Springs kept the hot anions from pairing. So fast a quench leaves more disorder than a real glass has, and the composition may really crystallise or unmix. VASP then calculated the cells in r²SCAN+rVV10 at one k-point, without spin. A cell counts as relaxed if no force is over 0.15 eV/Å. A learned potential proposes how the ions follow a strain or a field, and directions in which it slides are pinned. That can leave one cell's modulus a fifth too high. The moduli are Voigt's averages, an upper bound. Neighbours are counted within 1.32 times the cation's usual distance to its three nearest anions, and their means are over the cations. The mean bond length averages each kind of bond's median. The formation energy is from the elements' crystals and molecules, whose runs had their own cutoff and k-meshes, with no correction. The electrons' responses are plain r²SCAN's. The spectrum is of independent electrons on a finer mesh, with the empty bands raised by HSE06's shift. Tauc's line is fitted where α is 30,000 to 200,000 per cm, and no gap is given where it ends well below the cells' lowest transitions. The index is at 633 nm, from ε∞ in a finite field, with that spectrum's dispersion.", "check_against_measurements": {"summary": "Against measurements on dense films and bulk glasses of oxides and oxynitrides, this method's mean error, and its root-mean-square error in a change, were: density 1% low and 5% (45 cases); Young's modulus 18% low and 21% (29 cases); index 1% high and 3% (34 cases); dielectric constant κ 3% low and 37% (76 cases); Tauc gap 13% low and 23% (31 cases, and 1 with no value). Over amorphous materials of all sorts, they were 1% high and 2% for 50 bond lengths, and 1% high and 13% for 53 coordination numbers. No formation energy or thermal conductivity was compared.", "properties": {"density": {"bar": "met", "least_change_taken_as_resolved": "12%"}, "Young's modulus": {"bar": "missed, with an error in a change of 21% (23% among films), against a bar of 11% and 64% for predicting no change", "least_change_taken_as_resolved": "26%"}, "refractive index": {"bar": "missed, with an error in a change of 4.1% among films, against a bar of 3.5% and 19% for predicting no change", "least_change_taken_as_resolved": "7%"}, "dielectric constant κ": {"bar": "missed, with an error in a change of 37% (45% among films), against a bar of 15% and 90% for predicting no change", "least_change_taken_as_resolved": "57%"}, "Tauc gap": {"bar": "missed, with an error in a change of 23%, against a bar of 9% and 39% for predicting no change", "least_change_taken_as_resolved": "26%"}, "mean bond length": {"bar": "missed, with an error in a change of 2.7% among films, against a bar of 2% and 22% for predicting no change", "least_change_taken_as_resolved": "4%"}, "mean coordination number": {"bar": "missed, with an error in a change of 13% (15% among films), against a bar of 10% and 69% for predicting no change", "least_change_taken_as_resolved": "17%"}}}, "atoms_in_the_cell": {"Al": 6, "O": 62, "Si": 24, "Sr": 5}, "density_g_per_cm3": 2.759, "youngs_modulus_gpa": 57.714, "mean_coordination": 4.429, "mean_bond_length_angstrom": 1.879, "formation_energy_ev_per_atom": -3.063, "static_dielectric_constant": 6.191, "refractive_index": 1.544, "tauc_gap_ev": 6.704, "bulk_modulus_gpa": 39.083, "shear_modulus_gpa": 23.014, "electronic_dielectric_constant": 2.354, "hse06_gap_between_levels_at_gamma_ev": 5.789, "failures": [], "structure_from_the_learned_potential": {"cubic_cell_side_angstrom": 11.137, "positions_angstrom": {"Al": [[6.961, 5.826, 4.808], [10.926, 8.221, 5.831], [0.076, 0.948, 2.312], [1.574, 5.778, 10.596], [7.098, 7.489, 10.373], [7.398, 10.513, 0.342]], "O": [[10.519, 6.461, 5.701], [5.286, 10.524, 4.109], [2.562, 2.139, 9.339], [6.572, 9.02, 11.015], [0.175, 0.925, 9.812], [10.757, 4.993, 7.773], [2.226, 7.429, 10.367], [6.052, 3.423, 3.236], [2.589, 9.565, 3.344], [6.605, 7.703, 8.662], [4.228, 1.76, 4.162], [6.508, 6.854, 6.124], [8.396, 6.168, 3.845], [9.095, 10.742, 10.989], [4.376, 6.258, 1.484], [6.843, 1.536, 4.772], [3.579, 3.88, 2.509], [2.162, 9.68, 0.493], [6.808, 1.62, 8.288], [2.097, 4.723, 9.361], [10.494, 7.895, 7.619], [5.63, 6.206, 3.742], [1.772, 0.555, 2.183], [7.054, 3.514, 10.035], [5.461, 10.417, 8.578], [7.098, 6.91, 1.661], [10.203, 10.552, 7.624], [9.528, 1.043, 5.682], [7.291, 4.156, 5.383], [3.354, 6.274, 6.527], [5.147, 0.607, 6.41], [8.744, 8.623, 2.872], [10.387, 1.608, 0.975], [9.502, 9.538, 5.332], [5.245, 8.47, 2.628], [1.54, 0.294, 7.683], [10.985, 5.859, 10.515], [8.788, 2.786, 3.73], [11.123, 8.275, 4.024], [2.551, 6.166, 3.458], [1.074, 9.434, 9.214], [8.928, 1.915, 9.786], [4.239, 10.638, 1.607], [8.779, 7.273, 10.441], [7.613, 10.743, 6.868], [10.302, 3.501, 5.732], [3.587, 3.687, 7.481], [0.484, 2.614, 7.764], [6.893, 10.604, 2.034], [1.903, 5.283, 1.1], [1.084, 9.349, 6.365], [4.535, 3.903, 9.916], [11.035, 8.334, 0.261], [4.17, 4.175, 5.063], [9.741, 6.519, 1.644], [6.274, 5.082, 8.155], [0.152, 1.956, 3.82], [8.502, 6.065, 7.57], [1.62, 4.313, 5.928], [10.424, 10.717, 3.082], [6.131, 6.003, 10.584], [6.664, 0.878, 10.873]], "Si": [[2.642, 10.34, 1.939], [7.275, 1.902, 9.866], [5.402, 0.816, 4.844], [3.101, 5.43, 2.147], [6.896, 6.54, 7.635], [3.229, 4.736, 6.281], [9.146, 10.764, 6.413], [1.206, 1.516, 8.729], [5.94, 4.682, 9.739], [0.354, 3.901, 6.817], [9.926, 0.958, 10.714], [5.486, 10.087, 2.518], [10.067, 6.397, 7.269], [8.474, 7.057, 2.519], [5.598, 6.918, 2.305], [3.195, 3.632, 9.05], [1.278, 8.703, 10.662], [10.115, 6.982, 0.069], [0.628, 10.04, 7.79], [6.228, 0.201, 7.604], [7.257, 3.006, 4.237], [4.472, 3.355, 3.72], [9.987, 2.261, 4.699], [9.958, 9.334, 3.66]], "Sr": [[3.753, 7.785, 4.775], [0.204, 5.748, 3.523], [8.364, 3.581, 7.641], [4.42, 8.981, 9.952], [1.904, 0.205, 4.816]]}}, "structure_relaxed_by_dft": {"cubic_cell_side_angstrom": 11.09, "positions_angstrom": {"Al": [[6.927, 5.769, 4.77], [10.893, 8.206, 5.752], [0.076, 0.973, 2.325], [1.559, 5.722, 10.533], [7.054, 7.506, 10.279], [7.389, 10.5, 0.39]], "O": [[10.545, 6.437, 5.652], [5.245, 10.433, 4.119], [2.58, 2.089, 9.337], [6.57, 9.018, 10.988], [0.18, 0.915, 9.8], [10.73, 5.004, 7.752], [2.2, 7.374, 10.326], [6.053, 3.377, 3.172], [2.593, 9.516, 3.372], [6.609, 7.717, 8.571], [4.226, 1.72, 4.094], [6.439, 6.828, 6.049], [8.368, 6.129, 3.832], [9.079, 10.734, 11.009], [4.33, 6.224, 1.442], [6.836, 1.486, 4.714], [3.568, 3.848, 2.466], [2.116, 9.613, 0.521], [6.753, 1.639, 8.276], [2.098, 4.674, 9.295], [10.445, 7.9, 7.555], [5.597, 6.108, 3.691], [1.761, 0.546, 2.19], [7.043, 3.546, 10.005], [5.374, 10.404, 8.566], [7.065, 6.833, 1.627], [10.148, 10.521, 7.595], [9.441, 1.079, 5.699], [7.253, 4.104, 5.35], [3.383, 6.196, 6.531], [5.105, 0.631, 6.384], [8.651, 8.589, 2.834], [10.364, 1.694, 0.995], [9.437, 9.529, 5.291], [5.242, 8.4, 2.616], [1.534, 0.29, 7.651], [10.923, 5.79, 10.449], [8.785, 2.77, 3.694], [11.035, 8.264, 3.947], [2.551, 6.125, 3.46], [1.071, 9.391, 9.173], [8.892, 1.925, 9.753], [4.216, 10.543, 1.582], [8.72, 7.196, 10.349], [7.545, 10.702, 6.866], [10.265, 3.506, 5.729], [3.613, 3.591, 7.446], [0.489, 2.612, 7.766], [6.859, 10.586, 2.069], [1.857, 5.25, 1.099], [1.085, 9.327, 6.309], [4.532, 3.886, 9.885], [10.949, 8.278, 0.24], [4.183, 4.109, 5.027], [9.691, 6.474, 1.621], [6.257, 5.077, 8.102], [0.19, 1.924, 3.865], [8.469, 6.052, 7.446], [1.649, 4.253, 5.911], [10.297, 10.714, 3.021], [6.064, 6.042, 10.509], [6.638, 0.901, 10.868]], "Si": [[2.615, 10.275, 1.959], [7.237, 1.927, 9.849], [5.388, 0.791, 4.816], [3.073, 5.396, 2.132], [6.866, 6.536, 7.558], [3.255, 4.661, 6.258], [9.077, 10.733, 6.399], [1.21, 1.5, 8.715], [5.914, 4.699, 9.688], [0.373, 3.898, 6.812], [9.896, 1.0, 10.706], [5.46, 10.015, 2.525], [10.045, 6.392, 7.209], [8.427, 7.011, 2.497], [5.568, 6.845, 2.267], [3.205, 3.578, 9.014], [1.248, 8.645, 10.613], [10.048, 6.914, 0.044], [0.615, 9.986, 7.748], [6.167, 0.224, 7.595], [7.247, 2.963, 4.191], [4.475, 3.319, 3.665], [9.959, 2.26, 4.705], [9.863, 9.325, 3.612]], "Sr": [[3.8, 7.72, 4.806], [0.202, 5.708, 3.465], [8.349, 3.567, 7.619], [4.348, 9.126, 10.099], [1.989, 0.243, 4.852]]}}, "run_times": ["melt and quench on the learned potential PET-MAD-S 1.6 (with VASP's single points, to correct its pressure), 6 runs (97 to 99 atoms): 6,977 to 10,172 s each on 4 vCPUs (AMD EPYC).", "r²SCAN+rVV10 relaxation in VASP, 6 runs (97 to 99 atoms): 392 to 991 s each on 16 vCPUs (AMD EPYC, Intel Xeon).", "r²SCAN response to a field in VASP, 4 runs (97 to 99 atoms): 930 to 2,664 s each on 16 vCPUs (AMD EPYC).", "r²SCAN response to a field in VASP (again, by damped steps, as the Born charges had missed their sum rule) (99 atoms): 2,904 s on 16 vCPUs (AMD EPYC).", "r²SCAN+rVV10 force constants in VASP, 4 runs (97 to 99 atoms): 258 to 625 s each on 16 vCPUs (AMD EPYC, Intel Xeon).", "r²SCAN+rVV10 elastic constants in VASP, 6 runs (97 to 99 atoms): 837 to 1,221 s each on 16 vCPUs (AMD EPYC).", "HSE06 levels in VASP, 4 runs (97 to 99 atoms): 143 to 216 s each on 16 vCPUs (AMD EPYC, Intel Xeon).", "r²SCAN optical spectrum in VASP, 4 runs (97 to 99 atoms): 229 to 742 s each on 16 vCPUs (AMD EPYC)."]}